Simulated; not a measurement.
{"formula": "Mo3Al8", "space_group": "C2/m", "property": "surface energy and work function", "of": {"face": "(1 1 3)", "termination": "Mo, with MoAl8 at 0.17 Å beneath it as cut"}, "method": {"name": "r²SCAN on a slab", "program": "dft", "known_error": "In our r²SCAN tests, work functions were 0.2 eV too low on average and up to 0.7 (37 faces of 16 crystals), and five elements' mean surface energies within 21% of measurement; compounds' are untested."}, "notes": ["The surface stress is rough: in our test on one face of a metal, it went from 0.8 to 1.9 N/m with the mesh and the thickness.", "The cut breaks 22.2 Al–Al (2.65 to 2.94 Å), 22.2 Mo–Al (2.54 to 2.98 Å) and 1.4 Mo–Mo (3.34 Å) bonds per nm², for the two new faces together.", "The slab is bare and stoichiometric. A learned potential (PET-OMat) chose its cut and starting positions, from which r²SCAN relaxed it. A reconstruction may have been missed, and no other thickness was tried."], "caution": "The crystal's structure or ground state is in some doubt; see the notes after the results.", "structure": {"cell": {"a": 9.175, "b": 3.632, "c": 10.026, "beta": 100.91}, "sites": [["Mo", "2a", 0, 0, 0], ["Mo", "4i", 0.0947, 0, 0.6595], ["Al", "4i", 0.1865, 0, 0.2777], ["Al", "4i", 0.2724, 0, 0.9098], ["Al", "4i", 0.3681, 0, 0.5417], ["Al", "4i", 0.4603, 0, 0.1795]], "relaxed_in": "r²SCAN", "starting_structure": "a calculated one from the Materials Project", "slab": {"atoms": 55, "thickness_A": 11.4, "surface_cell": {"a": 4.93, "b": 14.81, "gamma": 81.3}}}, "values": {"surface_energy_J_per_m2": 1.79, "work_function_eV": 4.42, "tensile_surface_stress_averaged_over_directions_N_per_m": 2.1, "outer_atoms_move_out_from_slab_middle_A": {"Mo": -0.58}}, "ground_state": {"method": "r²SCAN", "program": "dft", "energy_above_hull_meV_per_atom": 0, "magnetic_order": "none"}, "notes_on_the_results": {"notes": ["Relaxing forms new Mo–Mo bonds of 2.55 Å in place of severed ones.", "The remaining notes are on the crystal's structure and ground state.", "The ground state's bands, in r²SCAN, touch or overlap only slightly, and that functional can close a real gap."]}, "run_times": {"this_property": ["The learned potential PET-OMat, first guess at the structure, which DFT may not use (11 atoms): 13 s on 4 vCPUs (Intel Xeon).", "The learned potential PET-OMat, screening and relaxations of candidate slabs, 3 runs (at most 112 atoms): from 38 s (1 face) to 3.6 min (19 faces) on 16 vCPUs (AMD EPYC), summing to 5.2 min.", "r²SCAN relaxation in a fixed cell, 3 runs (55 atoms, cell with vacuum): from 5.4 min (24 k-points, 5 steps) to 7.1 min (20 k-points, 6 steps) on 16 vCPUs (AMD EPYC), summing to 18 min.", "r²SCAN single point, 6 runs: from 22 s (11 atoms, 1,276 k-points) to 94 s (55 atoms, 45 k-points, cell with vacuum) on 16 vCPUs, summing to 5.7 min.", "Together these used 7.8 vCPU-hours.", "These runs were for 3 cuts of its faces together."]}}